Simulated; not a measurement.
{"formula": "Rb2TbGaSi4O12", "space_group": "C2/c", "property": "orbital make-up of the electronic states", "method": {"name": "r²SCAN, with Löwdin's projections of the states", "program": "our DFT code", "known_error": "In our tests on 61 crystals, our DFT code and VASP agreed within 0.05 eV on a centre and 1 point on a share nine times in ten, but another choice of orbitals often changes a share by 10 to 60% of itself, and typically moves a centre by 0.1 eV, or by 0.3 for an early metal's d and 0.7 for a metal's p."}, "notes": ["Our DFT code projects the states on free atoms' orbitals, made orthogonal by Löwdin's method, and our own script averages over energy, so counts and shares are approximate.", "A shell's centre is the mean energy of the middle 80% of its filled states, over all its element's atoms, and its marks are the means around their 10% and 90% points. Its count includes its share of the bonds, so a formally empty shell has one too.", "What a shell has below the lowest energy that is counted, as in the 2s bands of N, O and F, is left out, so its count can be short.", "Energies are from the valence-band top, and states are counted down to −12 eV, or −17 for Rb 4p and Ga 4s. A shell may have gaps between its marks, so its centre is a mean and needn't be a level. Weight in a distant band can pull a mark far out, and the centre too.", "The shares of the highest filled and the lowest empty state are means over any states that are degenerate with them. Those within 0.3 eV can differ, since a flatter band nearby can outweigh that state.", "The d shell of Tb is wide enough to take in part of the neighbours' states, so its weight in the filled states can be too high.", "These states are calculated without spin–orbit coupling, which would split Rb 4p.", "The remaining notes are on the crystal's structure and ground state.", "Tb is calculated as trivalent, with its 4f electrons held in the core, so their moment and levels are left out. Its PAW file is pslibrary's, regenerated with an added f projector that was set by agreement with VASP.", "Tb's filled 4f level can really lie above the anions' bands, and narrow the gap greatly.", "The gap in r²SCAN is usually too narrow, unless a real 4f level lies inside it."], "caution": "Some of these results are doubtful; see the notes after them.", "values": {"filled_shells": {"Rb 4p": {"electrons_per_atom": 6.0, "centre_eV": -8.66, "lower_mark_eV": -8.9, "upper_mark_eV": -8.3}, "Tb 5d": {"electrons_per_atom": 1.2, "centre_eV": -2.49, "lower_mark_eV": -4.6, "upper_mark_eV": -0.8}, "Ga 4s": {"electrons_per_atom": 0.5, "centre_eV": -6.48, "lower_mark_eV": -8.1, "upper_mark_eV": -4.2}, "Ga 4p": {"electrons_per_atom": 0.8, "centre_eV": -4.04, "lower_mark_eV": -6.1, "upper_mark_eV": -2.0}, "Si 3p": {"electrons_per_atom": 0.9, "centre_eV": -4.33, "lower_mark_eV": -7.1, "upper_mark_eV": -1.9}, "O 2p": {"electrons_per_atom": 5.1, "centre_eV": -2.52, "lower_mark_eV": -6.0, "upper_mark_eV": -0.6}}, "shares_within_0.3_eV_of_the_valence_band_top_percent": {"O 2p": 96, "Tb 5d": 1, "Si 3p": 1, "the rest": 3}, "shares_within_0.3_eV_of_the_conduction_band_bottom_percent": {"Ga 4s": 9, "O 2p": 5, "Ga 4p": 1, "Si 3p": 1, "Tb 5d": 1, "the rest": 81}, "shares_of_the_highest_filled_state_percent": {"O 2p": 96, "Si 3p": 1, "the rest": 3}, "shares_of_the_lowest_empty_state_percent": {"Ga 4s": 8, "O 2p": 3, "Tb 5d": 1, "Ga 4p": 1, "Si 3p": 1, "the rest": 86}}, "structure": {"cell": {"a": 26.925, "b": 7.282, "c": 14.902, "beta": 123.23}, "sites": [["Rb", "8f", 0.0351, 0.2348, 0.4538], ["Rb", "8f", 0.1913, 0.0056, 0.9659], ["Tb", "8f", 0.231, 0.2184, 0.7505], ["Ga", "8f", 0.0698, 0.2006, 0.7255], ["Si", "8f", 0.0622, 0.2722, 0.9216], ["Si", "8f", 0.1198, 0.1411, 0.1605], ["Si", "8f", 0.163, 0.4755, 0.2967], ["Si", "8f", 0.168, 0.4704, 0.5091], ["O", "8f", 0.0055, 0.3281, 0.6207], ["O", "8f", 0.0669, 0.138, 0.8405], ["O", "8f", 0.0728, 0.0089, 0.1637], ["O", "8f", 0.0927, 0.1564, 0.0324], ["O", "8f", 0.0976, 0.5368, 0.4406], ["O", "8f", 0.1129, 0.3434, 0.2018], ["O", "8f", 0.1417, 0.3107, 0.7727], ["O", "8f", 0.1727, 0.2929, 0.5765], ["O", "8f", 0.1776, 0.4036, 0.4124], ["O", "8f", 0.1879, 0.0766, 0.2267], ["O", "8f", 0.2122, 0.3634, 0.075], ["O", "8f", 0.2228, 0.4795, 0.2973]], "relaxed_in": "r²SCAN", "starting_structure": "a measured one from the Crystallography Open Database"}, "ground_state": {"method": "r²SCAN", "program": "our DFT code", "energy_above_hull_meV_per_atom": 0, "magnetic_order_without_4f_moments": "none"}, "notes_on_the_results": {"notes": ["The highest energy at which Rb 4p holds most of the states is −8.34 eV, with no empty range between that and the next filled states.", "The rest of the states lies in shells that aren't named, such as most elements' outer s, or in no orbital, as between the atoms. At the conduction-band bottom it is so large that the named shells are a poor description. Most metals' empty p shells aren't projected on, so their neighbours' counts and shares take in part of that weight."]}, "run_times": {"this_property": ["Our DFT code, r²SCAN single point with density of states (80 atoms, 4×4×4 k-mesh, 9×9×9 k-mesh for the density of states): 28 min on 16 vCPUs (AMD EPYC)."]}}